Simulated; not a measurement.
{"formula": "C14H12N4", "space_group": "P-1", "property": "orbital make-up of the electronic states", "method": {"name": "r²SCAN+rVV10, with Löwdin's projections of the states", "program": "our DFT code", "known_error": "In our tests on 61 crystals, our DFT code and VASP agreed within 0.05 eV on a centre and 1 point on a share nine times in ten, but another choice of orbitals often changes a share by 10 to 60% of itself, and typically moves a centre by 0.1 eV, or by 0.3 for an early metal's d and 0.7 for a metal's p."}, "notes": ["Our DFT code projects the states on free atoms' orbitals, made orthogonal by Löwdin's method, and our own script averages over energy, so counts and shares are approximate.", "A shell's centre is the mean energy of the middle 80% of its filled states, over all its element's atoms, and its marks are the means around their 10% and 90% points. Its count includes its share of the bonds, so a formally empty shell has one too.", "Energies are from the valence-band top, and states are counted down to −12 eV. A shell may have gaps between its marks, so its centre is a mean and needn't be a level. Weight in a distant band can pull a mark far out, and the centre too.", "The shares of the highest filled and the lowest empty state are means over any states that are degenerate with them. Those within 0.3 eV can differ, since a flatter band nearby can outweigh that state.", "The rest of the states lies in shells that aren't named, such as most elements' outer s, or in no orbital, as between the atoms.", "The remaining notes are on the crystal's structure and ground state.", "In a crystal of molecules, the gap in r²SCAN+rVV10 was typically 35 to 45% narrower than by G₀W₀ in our tests."], "caution": "Some of these results are doubtful; see the notes after them.", "values": {"filled_shells": {"C 2p": {"electrons_per_atom": 2.8, "centre_eV": -5.51, "lower_mark_eV": -10.1, "upper_mark_eV": -1.9}, "H 1s": {"electrons_per_atom": 0.7, "centre_eV": -6.59, "lower_mark_eV": -10.6, "upper_mark_eV": -3.8}, "N 2p": {"electrons_per_atom": 3.7, "centre_eV": -4.49, "lower_mark_eV": -9.9, "upper_mark_eV": -1.3}}, "shares_within_0.3_eV_of_the_valence_band_top_percent": {"C 2p": 61, "N 2p": 37, "the rest": 2}, "shares_within_0.3_eV_of_the_conduction_band_bottom_percent": {"C 2p": 67, "N 2p": 25, "H 1s": 3, "the rest": 6}, "shares_of_the_highest_filled_state_percent": {"C 2p": 66, "N 2p": 32, "H 1s": 1, "the rest": 2}, "shares_of_the_lowest_empty_state_percent": {"C 2p": 61, "N 2p": 26, "H 1s": 5, "the rest": 7}}, "structure": {"cell": {"a": 4.238, "b": 11.594, "c": 11.907, "alpha": 98.08, "beta": 98.97, "gamma": 92.93}, "sites": [["C", "2i", 0.0126, 0.3699, 0.2355], ["C", "2i", 0.0756, 0.1887, 0.7003], ["C", "2i", 0.1671, 0.4556, 0.3256], ["C", "2i", 0.1425, 0.1661, 0.8125], ["C", "2i", 0.1826, 0.1139, 0.6149], ["C", "2i", 0.2053, 0.7233, 0.7434], ["C", "2i", 0.2548, 0.4572, 0.1047], ["C", "2i", 0.2593, 0.7243, 0.63], ["C", "2i", 0.3681, 0.5431, 0.3016], ["C", "2i", 0.3477, 0.0195, 0.645], ["C", "2i", 0.3715, 0.8106, 0.8282], ["C", "2i", 0.4125, 0.545, 0.1882], ["C", "2i", 0.405, 0.0036, 0.7601], ["C", "2i", 0.4105, 0.0961, 0.2022], ["H", "2i", 0.0562, 0.7375, 0.3207], ["H", "2i", 0.0674, 0.2234, 0.8824], ["H", "2i", 0.1296, 0.4522, 0.413], ["H", "2i", 0.1375, 0.1303, 0.5267], ["H", "2i", 0.1889, 0.7528, 0.9557], ["H", "2i", 0.2315, 0.0628, 0.1266], ["H", "2i", 0.2824, 0.4543, 0.0153], ["H", "2i", 0.2855, 0.1332, 0.2706], ["H", "2i", 0.4337, 0.9585, 0.5812], ["H", "2i", 0.4754, 0.876, 1.0011], ["H", "2i", 0.4867, 0.6095, 0.3706], ["H", "2i", 0.4309, 0.388, 0.8339], ["N", "2i", 0.0604, 0.3718, 0.1263], ["N", "2i", 0.3058, 0.7253, 0.5364], ["N", "2i", 0.3036, 0.076, 0.8426], ["N", "2i", 0.3373, 0.818, 0.9376]], "relaxed_in": "r²SCAN+rVV10", "starting_structure": "a measured one from the Crystallography Open Database"}, "ground_state": {"method": "r²SCAN+rVV10", "program": "our DFT code", "energy_above_hull_meV_per_atom": 212, "magnetic_order": "none"}, "notes_on_the_results": {"notes": ["What a shell has below the lowest energy that is counted, as in the 2s bands of N, O and F, is left out, so its count can be short. That limit may run through a band here, so the marks and centres of C 2p and H 1s may depend on it.", "The remaining notes are on the crystal's structure and ground state.", "Its volume ends 7% smaller than in the measured structure from which it began. The calculation leaves out thermal and zero-point expansion."]}, "run_times": {"this_property": ["Our DFT code, r²SCAN+rVV10 single point with density of states (60 atoms, 54 k-points, 325-point k-mesh for the density of states): 4.7 min on 16 vCPUs (Intel Xeon)."]}}